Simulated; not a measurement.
{"formula": "Mg2GeSiN4", "space_group": "Pmn2_1", "property": "point defect", "of": {"defect": "N vacancy", "site": ["N", "2a", 0, 0.6393, 0.6487]}, "method": {"name": "HSE06 supercell at one k-point, with the atoms held where r²SCAN left them after a search in PBEsol, and corrected for its size", "program": "VASP 6.6.1, with our DFT code for the band gap and the permittivities, and pydefect 0.10.1 for the correction", "known_error": "Seven anion vacancies' levels were 0.5 eV from measured ones on average."}, "notes": ["Charges from +3 to −1 were calculated, in a supercell of 64 atoms whose images lie 9.8 Å apart. There, at one mean-value k-point, away from Γ, VASP relaxed twelve defect structures with PBEsol, and then, with r²SCAN, the best at each charge that the defect held. A relaxation stops, often at its first step in the second functional, once it is predicted to gain under 4 meV more in the first or 8 meV in the second, and that gain is counted. One that runs out of steps may have up to 50 meV left. The size correction (after Kumagai and Oba) uses a static permittivity of 7.2 to 9.1 by axis. Of three sites it is on the one that is lowest at a charge of +3, by 0.01 and 0.19 eV in PBEsol. Its other charges were started only there, and on another site its levels may differ.", "The remaining notes are on the crystal's structure and ground state.", "The gap in r²SCAN is typically 20 to 30% too narrow, by our tests."], "caution": "Some of these results are doubtful; see the notes after them.", "structure": {"cell": {"a": 6.137, "b": 5.701, "c": 5.083}, "sites": [["Mg", "4b", 0.2497, 0.1688, 0], ["Ge", "2a", 0, 0.3494, 0.4904], ["Si", "2a", 0, 0.657, 0.99], ["N", "2a", 0, 0.377, 0.1261], ["N", "2a", 0, 0.6393, 0.6487], ["N", "4b", 0.2395, 0.8121, 0.0858]], "relaxed_in": "r²SCAN", "starting_structure": "a calculated one from the Alexandria database"}, "values": {"host_band_gap_eV": 3.97, "stable_charges": [2, 1, 0, -1], "further_charges_may_be_stable": true, "transition_levels": [{"charges": "+2/+1", "above_valence_band_eV": 0.19, "below_conduction_band_eV": 3.78}, {"charges": "+1/0", "above_valence_band_eV": 2.91, "below_conduction_band_eV": 1.06}, {"charges": "0/-1", "above_valence_band_eV": 3.32, "below_conduction_band_eV": 0.65}]}, "ground_state": {"method": "r²SCAN", "program": "our DFT code", "energy_above_hull_meV_per_atom": 55, "magnetic_order": "none"}, "notes_on_the_results": {"notes": ["VASP then ran HSE06 on four of the defect's structures and on the perfect cell, with the atoms held. Those are the states that were stable in r²SCAN or might become so, and the hybrid hasn't tested any other charge. The valence-band top is the perfect cell's highest level, moved by r²SCAN's step from its k-point to the true top, and the gap of 4.0 eV is HSE06's by our DFT code.", "As the Fermi level rises through the gap, the defect's charge seems to go from +2 to +1, then 0, then −1. (+2/+1) lies 0.19 eV above the valence-band top and 3.78 eV below the conduction-band bottom. (+1/0) lies 2.91 eV above the valence-band top and 1.06 eV below the conduction-band bottom. (0/−1) lies 3.32 eV above the valence-band top and 0.65 eV below the conduction-band bottom.", "Counting from the valence-band top, the study from r²SCAN's energies, in the same gap, has (+2/+1) at 0.25 eV; (+1/0) at 2.87 eV; (0/−1) at 3.40 eV.", "At a charge of +2, with one unpaired electron and 69% of the atoms' spin on one Ge and three N, its nearest Si (at first 1.74 Å away) moves about 0.35 Å outwards, its nearest Ge (at first 1.84 Å away) moves about 0.1 Å outwards, and its 2 nearest Mg (at first 2.03 Å away) move about 0.1 Å outwards. At a charge of +1, its nearest Si (at first 1.74 Å away) moves about 0.1 Å outwards, its nearest Ge (at first 1.84 Å away) moves about 0.1 Å inwards, and its 2 nearest Mg (at first 2.03 Å away) move about 0.05 Å outwards. At a charge of 0, with one unpaired electron and 46% of the atoms' spin on one Ge and one Si, its nearest Si (at first 1.74 Å away) moves about 0.05 Å outwards, its nearest Ge (at first 1.84 Å away) moves about 0.05 Å inwards, and its 2 nearest Mg (at first 2.03 Å away) move about 0.05 Å inwards. At a charge of −1, its nearest Si (at first 1.74 Å away) moves by under 0.05 Å on average, its nearest Ge (at first 1.84 Å away) moves about 0.05 Å inwards, and its 2 nearest Mg (at first 2.03 Å away) move about 0.15 Å inwards.", "That near the valence-band top, and at so high a charge, (+2/+1) may not lie in the gap at all, given the error of the correction for the cell's size.", "The study in r²SCAN has these doubts, which the hybrid hasn't tested. A separate search, for the crystal's doping limits, found this defect lower, with a formation energy at the valence-band top of −0.28 eV at a charge of +3 and 6.01 eV at −1, though perhaps on another site. So a stable charge or a level may be missing or wrong here.", "In the study in r²SCAN, the last hole at a charge of +2 is bound hardly more deeply, if at all, than one that traps itself in the perfect crystal, which gains perhaps 0.25 eV with its self-interaction avoided. So it may belong or pass to the host, and that charge may not be stable. HSE06 often makes so wide a gap too narrow, by a few tenths of an eV or, in the widest, by over 2 eV, so levels may lie further from one edge or both than is given, and one just inside the true gap may be missed."]}, "run_times": {"this_property": ["Our DFT code, r²SCAN single point (16 atoms, 54 k-points): 10 s on 4 vCPUs (Intel Xeon 6975P-C).", "Our DFT code, HSE06 single point (16 atoms, 36 k-points): 36 s on 16 vCPUs (Intel Xeon).", "Our DFT code, r²SCAN single point with band energies (16 atoms, 108 k-points, bands at 4 k-points): 10 s on 4 vCPUs (AMD EPYC 9R45).", "Our DFT code, r²SCAN DFPT Γ-point phonons, permittivity and Born charges with their ground state (16 atoms, 54 k-points, further k-points of its own for the field's response): 78 s on 4 vCPUs (AMD EPYC 9R45).", "pydefect, finite-size charge corrections, 15 runs: 2 to 3 s each on 4 vCPUs, summing to 31 s.", "Its runs, timed or not, include those on the perfect crystal, and the semilocal search for the defect's structures."]}}